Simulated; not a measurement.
{"formula": "MgAl2O4", "space_group": "Cmcm", "property": "shifts of the vibrations at Γ with pressure", "method": {"name": "harmonic modes at Γ, from force constants by perturbation theory in r²SCAN, in cells with 2% less and more volume, with the shape and atoms relaxed", "program": "The DFT code, with our own scripts for the modes and their slopes", "known_error": "In our tests on 14 insulators without moments, half of 62 measured slopes, all under 10 cm⁻¹ per GPa, were met within 0.4, and nine in ten within 1.1."}, "notes": ["A Grüneisen parameter is −d ln ν/d ln V, and a slope is that times the frequency over the bulk modulus, both at zero pressure and 0 K.", "In our tests, two codes' Grüneisen parameters differed by up to 0.15 for lines above 170 cm⁻¹, and mostly by up to 0.4 for those from 90 to 150, and none under 90 was compared. For a line near 90 cm⁻¹ that pressure softens fast, they were −5.9 and −4.4.", "Polar modes are taken at their transverse frequencies.", "The remaining notes are on the crystal's structure and ground state.", "The gap in r²SCAN is typically 20 to 30% too narrow, by our tests."], "values": {"highest_mode_slope_cm-1_per_GPa": 4.6, "highest_mode_gruneisen_parameter": 1.24, "least_gruneisen_parameter_of_modes_from_50_cm-1": 0.89, "modes": [{"frequency_cm-1": 118, "symmetry": "Au", "allowed_in": "neither Raman nor infrared", "gruneisen_parameter": 2.2, "slope_cm-1_per_GPa": 1.2, "kinetic_energy_and_motion": "Al 58%, O 42%"}, {"frequency_cm-1": 144, "symmetry": "B1u", "allowed_in": "infrared", "gruneisen_parameter": 1.6, "slope_cm-1_per_GPa": 1.0, "kinetic_energy_and_motion": "O 49%, Mg 26%, Al 25%"}, {"frequency_cm-1": 194, "symmetry": "B1g", "allowed_in": "Raman", "gruneisen_parameter": 2.12, "slope_cm-1_per_GPa": 1.9, "kinetic_energy_and_motion": "Mg 71%, O 23%"}, {"frequency_cm-1": 229, "symmetry": "B3u", "allowed_in": "infrared", "gruneisen_parameter": 2.74, "slope_cm-1_per_GPa": 2.9, "kinetic_energy_and_motion": "Mg 60%, Al 23%, O 17%"}, {"frequency_cm-1": 252, "symmetry": "B1u", "allowed_in": "infrared", "gruneisen_parameter": 3.5, "slope_cm-1_per_GPa": 4.0, "kinetic_energy_and_motion": "Mg 46%, O 35%, Al 19%"}, {"frequency_cm-1": 252, "symmetry": "Ag", "allowed_in": "Raman", "gruneisen_parameter": 1.4, "slope_cm-1_per_GPa": 1.6, "kinetic_energy_and_motion": "Mg 58%, O 27%, Al 15%"}, {"frequency_cm-1": 274, "symmetry": "B2g", "allowed_in": "Raman", "gruneisen_parameter": 1.5, "slope_cm-1_per_GPa": 1.9, "kinetic_energy_and_motion": "Al 91%"}, {"frequency_cm-1": 278, "symmetry": "B1g", "allowed_in": "Raman", "gruneisen_parameter": 1.8, "slope_cm-1_per_GPa": 2.3, "kinetic_energy_and_motion": "Al 83%"}, {"frequency_cm-1": 286, "symmetry": "B3g", "allowed_in": "Raman", "gruneisen_parameter": 2.05, "slope_cm-1_per_GPa": 2.7, "kinetic_energy_and_motion": "Mg 91%"}, {"frequency_cm-1": 297, "symmetry": "B2u", "allowed_in": "infrared", "gruneisen_parameter": 1.58, "slope_cm-1_per_GPa": 2.2, "kinetic_energy_and_motion": "O 57%, Al 31%"}, {"frequency_cm-1": 350, "symmetry": "B2u", "allowed_in": "infrared", "gruneisen_parameter": 2.04, "slope_cm-1_per_GPa": 3.3, "kinetic_energy_and_motion": "O 44%, Mg 36%, Al 20%"}, {"frequency_cm-1": 359, "symmetry": "B3g", "allowed_in": "Raman", "gruneisen_parameter": 1.21, "slope_cm-1_per_GPa": 2.0, "kinetic_energy_and_motion": "Al 78%, O 22%"}, {"frequency_cm-1": 363, "symmetry": "B3u", "allowed_in": "infrared", "gruneisen_parameter": 3.54, "slope_cm-1_per_GPa": 5.9, "kinetic_energy_and_motion": "O 83%; stretches Al–O"}, {"frequency_cm-1": 371, "symmetry": "Au", "allowed_in": "neither Raman nor infrared", "gruneisen_parameter": 3.77, "slope_cm-1_per_GPa": 6.4, "kinetic_energy_and_motion": "O 93%; stretches Al–O"}, {"frequency_cm-1": 404, "symmetry": "B1u", "allowed_in": "infrared", "gruneisen_parameter": 1.33, "slope_cm-1_per_GPa": 2.5, "kinetic_energy_and_motion": "O 85%"}, {"frequency_cm-1": 433, "symmetry": "B1u", "allowed_in": "infrared", "gruneisen_parameter": 2.16, "slope_cm-1_per_GPa": 4.3, "kinetic_energy_and_motion": "O 61%, Al 38%; stretches Al–O"}, {"frequency_cm-1": 443, "symmetry": "Ag", "allowed_in": "Raman", "gruneisen_parameter": 1.6, "slope_cm-1_per_GPa": 3.2, "kinetic_energy_and_motion": "O 59%, Mg 28%"}, {"frequency_cm-1": 448, "symmetry": "Au", "allowed_in": "neither Raman nor infrared", "gruneisen_parameter": 1.54, "slope_cm-1_per_GPa": 3.2, "kinetic_energy_and_motion": "O 65%, Al 35%; stretches Al–O"}, {"frequency_cm-1": 448, "symmetry": "B1g", "allowed_in": "Raman", "gruneisen_parameter": 0.97, "slope_cm-1_per_GPa": 2.0, "kinetic_energy_and_motion": "O 79%, Mg 19%"}, {"frequency_cm-1": 456, "symmetry": "B3u", "allowed_in": "infrared", "gruneisen_parameter": 1.17, "slope_cm-1_per_GPa": 2.5, "kinetic_energy_and_motion": "O 85%"}, {"frequency_cm-1": 459, "symmetry": "B3u", "allowed_in": "infrared", "gruneisen_parameter": 1.52, "slope_cm-1_per_GPa": 3.2, "kinetic_energy_and_motion": "O 69%, Al 28%; stretches Al–O"}, {"frequency_cm-1": 463, "symmetry": "B2u", "allowed_in": "infrared", "gruneisen_parameter": 1.82, "slope_cm-1_per_GPa": 3.9, "kinetic_energy_and_motion": "O 77%; stretches Al–O"}, {"frequency_cm-1": 475, "symmetry": "B2u", "allowed_in": "infrared", "gruneisen_parameter": 1.48, "slope_cm-1_per_GPa": 3.2, "kinetic_energy_and_motion": "Al 41%, O 36%, Mg 23%; stretches Al–O"}, {"frequency_cm-1": 491, "symmetry": "Ag", "allowed_in": "Raman", "gruneisen_parameter": 1.24, "slope_cm-1_per_GPa": 2.8, "kinetic_energy_and_motion": "Al 82%"}, {"frequency_cm-1": 498, "symmetry": "B3g", "allowed_in": "Raman", "gruneisen_parameter": 1.1, "slope_cm-1_per_GPa": 2.5, "kinetic_energy_and_motion": "O 87%"}, {"frequency_cm-1": 517, "symmetry": "B2g", "allowed_in": "Raman", "gruneisen_parameter": 1.26, "slope_cm-1_per_GPa": 3.0, "kinetic_energy_and_motion": "O 91%; stretches Al–O"}, {"frequency_cm-1": 527, "symmetry": "B1g", "allowed_in": "Raman", "gruneisen_parameter": 1.27, "slope_cm-1_per_GPa": 3.1, "kinetic_energy_and_motion": "O 92%; stretches Al–O"}, {"frequency_cm-1": 542, "symmetry": "B1u", "allowed_in": "infrared", "gruneisen_parameter": 1.38, "slope_cm-1_per_GPa": 3.4, "kinetic_energy_and_motion": "Al 59%, O 35%; stretches Al–O"}, {"frequency_cm-1": 577, "symmetry": "B2u", "allowed_in": "infrared", "gruneisen_parameter": 1.13, "slope_cm-1_per_GPa": 3.0, "kinetic_energy_and_motion": "O 92%"}, {"frequency_cm-1": 581, "symmetry": "B3g", "allowed_in": "Raman", "gruneisen_parameter": 0.91, "slope_cm-1_per_GPa": 2.4, "kinetic_energy_and_motion": "Al 85%; stretches Al–O"}, {"frequency_cm-1": 606, "symmetry": "Ag", "allowed_in": "Raman", "gruneisen_parameter": 1.14, "slope_cm-1_per_GPa": 3.2, "kinetic_energy_and_motion": "O 82%"}, {"frequency_cm-1": 633, "symmetry": "B3g", "allowed_in": "Raman", "gruneisen_parameter": 1.23, "slope_cm-1_per_GPa": 3.6, "kinetic_energy_and_motion": "O 96%; stretches Al–O"}, {"frequency_cm-1": 640, "symmetry": "B1u", "allowed_in": "infrared", "gruneisen_parameter": 1.15, "slope_cm-1_per_GPa": 3.4, "kinetic_energy_and_motion": "O 93%; stretches Al–O"}, {"frequency_cm-1": 654, "symmetry": "Ag", "allowed_in": "Raman", "gruneisen_parameter": 0.89, "slope_cm-1_per_GPa": 2.7, "kinetic_energy_and_motion": "Al 62%, O 33%"}, {"frequency_cm-1": 676, "symmetry": "B2u", "allowed_in": "infrared", "gruneisen_parameter": 1.01, "slope_cm-1_per_GPa": 3.1, "kinetic_energy_and_motion": "O 97%"}, {"frequency_cm-1": 698, "symmetry": "Ag", "allowed_in": "Raman", "gruneisen_parameter": 1.1, "slope_cm-1_per_GPa": 3.5, "kinetic_energy_and_motion": "O 85%; stretches Al–O"}, {"frequency_cm-1": 714, "symmetry": "B1u", "allowed_in": "infrared", "gruneisen_parameter": 1.43, "slope_cm-1_per_GPa": 4.7, "kinetic_energy_and_motion": "O 96%; stretches Al–O"}, {"frequency_cm-1": 793, "symmetry": "B2u", "allowed_in": "infrared", "gruneisen_parameter": 0.97, "slope_cm-1_per_GPa": 3.5, "kinetic_energy_and_motion": "O 52%, Al 48%; stretches Al–O"}, {"frequency_cm-1": 806, "symmetry": "B3g", "allowed_in": "Raman", "gruneisen_parameter": 1.24, "slope_cm-1_per_GPa": 4.6, "kinetic_energy_and_motion": "O 74%, Al 20%; stretches Al–O"}], "bulk_modulus_GPa": 218, "percent_change_of_axes_for_1_percent_of_volume": {"a": 0.34, "b": 0.32, "c": 0.34}}, "measured": ["Measured: bulk modulus 204 GPa (powder, X-ray diffraction in a helium-loaded diamond anvil cell)."], "structure": {"cell": {"a": 2.775, "b": 9.17, "c": 9.372}, "sites": [["Mg", "4c", 0, 0.1113, 0.25], ["Al", "8f", 0, 0.3656, 0.0731], ["O", "4a", 0, 0, 0], ["O", "4c", 0, 0.4518, 0.25], ["O", "8f", 0, 0.2699, 0.6101]], "relaxed_in": "r²SCAN", "starting_structure": "a calculated one from the Open Quantum Materials Database"}, "ground_state": {"method": "r²SCAN", "program": "dft", "energy_above_hull_meV_per_atom": 97, "magnetic_order": "none"}, "notes_on_the_results": {"notes": ["A separate calculation of its harmonic spectrum, by frozen waves, found no imaginary mode at its own wavevectors.", "The remaining notes are on the crystal's structure and ground state.", "The crystal lies 97 meV per atom above another structure of this formula, a measured one (COD 9005807) in space group Fd-3m."]}, "run_times": {"this_property": ["r²SCAN relaxation in a fixed cell, 6 runs (14 atoms, 324 k-points): from 8 s (1 step) to 14 s (5 steps) on 16 vCPUs (AMD EPYC), summing to 68 s.", "r²SCAN DFPT Γ-point phonons with their ground state, 3 runs (14 atoms, 80 k-points): 12 to 15 s each on 16 vCPUs (AMD EPYC), summing to 40 s.", "Together these used 29 vCPU-minutes."]}}